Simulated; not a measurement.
{"formula": "AlTaO4", "space_group": "Pbcn", "property": "relaxed structure and formation energy", "method": {"name": "r²SCAN", "program": "dft", "known_error": "On oxides and halides in our tests, it missed measured formation enthalpies by 0.07 eV per atom and volumes by 1% on average. Its competing phases and elements may have used one too. Put on one zero, their energies agreed within 0.13 meV per atom in nine of ten, but about one magnetic run in fifty ended in another state."}, "notes": ["A learned potential took the relaxation's first steps, and DFT finished it. No distortion of lower symmetry was looked for, except any that an order of spins or orbitals brings, so the crystal may be unstable against one.", "The values with spin–orbit coupling rest on a further run, with no atom moved. All the others leave it out.", "The hull is built from a list of measured and predicted phases of these elements, in the same method. Most of those were relaxed by a learned potential and then loosely by DFT, which in a few left the potential's cell as it was.", "In our tests the cohesive energies of 22 transition metals missed by 0.4 eV per atom on average, and a compound carries its elements' errors in proportion.", "A label such as O1 counts that element's sites, in the structure's order.", "The formation energy is relative to fcc Al, bcc Ta and O₂ molecules.", "In a wide-gap oxide of Ti, V, Nb, Ta, Mo or W, the gap in r²SCAN is typically 0 to 15% below the measured edge of absorption, by our tests."], "structure": {"cell": {"a": 4.473, "b": 11.286, "c": 4.759}, "sites": [["Al", "4c", 0, 0.0651, 0.25], ["Ta", "4c", 0, 0.3319, 0.25], ["O", "8d", 0.2261, 0.1873, 0.081], ["O", "8d", 0.2329, 0.0573, 0.5771]], "relaxed_in": "r²SCAN", "before_relaxation": {"source": "a measured one from the Crystallography Open Database", "space_group": "Pbcn", "cell": {"a": 4.473, "b": 11.308, "c": 4.775}, "sites": [["Al", "4c", 0, 0.0654, 0.25], ["Ta", "4c", 0, 0.3318, 0.25], ["O", "8d", 0.222, 0.188, 0.086], ["O", "8d", 0.234, 0.058, 0.573]]}}, "values": {"formation_energy_eV_per_atom": -3.208, "energy_above_hull_meV_per_atom": 0, "cohesive_energy_eV_per_atom": 7.03, "band_gap_eV": 3.9, "gap_is_direct": false, "least_direct_gap_eV": 3.96, "density_g_per_cm3": 7.52, "volume_Å3_per_atom": 10.01, "magnetic_order": "none", "formation_energy_with_spin_orbit_eV_per_atom": -3.206, "band_gap_with_spin_orbit_eV": 3.88, "least_direct_gap_with_spin_orbit_eV": 3.93, "dimensions_of_bonding": 3, "is_polar": false, "nearest_neighbours_Å": {"Al–O": 1.88, "Ta–O": 1.91}, "neighbours": {"Al": "6 O (2 at 1.88, 2 at 1.89 and 2 at 1.92 Å) [AlO₆ octahedron, angles 85 to 95°]", "Ta": "6 O (2 at 1.91, 2 at 2.01 and 2 at 2.08 Å) [TaO₆ octahedron, angles 77 to 99°]", "O1": "1 Al at 1.89 Å and 2 Ta at 2.01 and 2.08 Å", "O2": "2 Al at 1.88 and 1.92 Å and 1 Ta at 1.91 Å"}, "shortest_distances_of_other_pairs_Å": {"Al–Al": 2.8, "Al–Ta": 3.01, "Ta–Ta": 3.75}, "lowest_mixture_of_other_formulas": [{"formula": "Ta2O5", "space_group": "C2/c", "share_of_atoms": 0.583, "formation_energy_eV_per_atom": -3.09, "structure_is_by_analogy": true}, {"formula": "Al2O3", "space_group": "R-3c", "share_of_atoms": 0.417, "formation_energy_eV_per_atom": -3.308, "structure_is_from": "the Materials Project"}], "energy_above_that_mixture_meV_per_atom": -27}, "measured": ["Measured at an unlisted temperature: a = 4.473 Å, b = 11.308 Å and c = 4.775 Å (Ercit et al., The Canadian Mineralogist 30, 653, 1992; COD 9004254). The relaxed volume is 0.5% smaller. In the measured cell, the relaxed fractional coordinates put every atom within 0.04 Å of its measured place.", "Measured: density 7.47 g/cm³ (alumotantite).", "Measured: volume 10.06 Å³/atom (diffraction)."], "notes_on_the_results": {"notes": ["Through its 6 O, Al shares edges with 2 Al and 1 Ta, and corners with 6 Ta. Through its 6 O, Ta shares an edge with 1 Al, and corners with 6 Al and 4 Ta (Ta–O–Ta 133°).", "Another structure of this formula, a measured one (COD 2002498) in space group C2/m, lies 7 meV per atom above the crystal.", "The relaxed crystal is itself among the listed phases, one from the Materials Project, and the Materials Project or the COD lists a sample in its space group.", "No moments survive from a start with parallel spins.", "The band gap is indirect, from a point near k = (0.39, 0, 0) to a point near k = (0, 0, 0.43). The least direct gap lies at Γ. Here k is in the reciprocal axes of the conventional cell."]}, "run_times": {"relaxation_and_ground_state": ["The learned potential PET-MAD, first guess at the structure, which DFT may not use (24 atoms): 13 s on 4 vCPUs (AMD EPYC).", "r²SCAN single point, 3 runs (24 atoms): from 9 s (24 k-points) to 10 s (168 k-points) on 4 vCPUs, summing to 29 s.", "r²SCAN relaxation (24 atoms, 40 k-points, 5 steps): 13 s on 4 vCPUs (AMD EPYC).", "r²SCAN single point with band energies, 2 runs (24 atoms, 40 k-points): 9 s (bands at 18 k-points) and 18 s (bands at 79 k-points) on 4 vCPUs.", "r²SCAN+SOC single point with band energies (24 atoms, 24 k-points, bands at 13 k-points): 16 s on 4 vCPUs (AMD EPYC 9R05).", "Together these used 6.5 vCPU-minutes."]}}